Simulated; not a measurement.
{"formula": "BaCaGaF7", "space_group": "P2/c", "property": "refractive index and optical absorption", "method": {"name": "r²SCAN by independent particles, moved to HSE06's gap, without excitons, local fields, phonons or spin–orbit coupling", "program": "dft", "known_error": "In our tests on 54 crystals with direct gaps over 1.2 eV, it missed the refractive index measured below the gap by 3% on average, while Abbe numbers were about a quarter too high, and absorption near the edge was often only half the measured."}, "notes": ["The onsets rest on HSE06's gap, which is too narrow in such halides, and leave out excitons, which lower a real edge and so take back part of that error. In our tests on five, that gap lay from 1.5 eV under the measured edge of absorption to 0.3 above it.", "The remaining notes are on the crystal's structure and ground state.", "The gap of a halide in r²SCAN is typically 25 to 35% too narrow, by our tests."], "structure": {"cell": {"a": 5.4, "b": 5.417, "c": 19.563, "beta": 103.68}, "sites": [["Ba", "4g", 0.1806, 0.2389, 0.4318], ["Ca", "2e", 0, 0.676, 0.25], ["Ca", "2f", 0.5, 0.2061, 0.25], ["Ga", "4g", 0.3203, 0.2268, 0.6193], ["F", "4g", 0.004, 0.2834, 0.942], ["F", "4g", 0.1525, 0.0255, 0.6773], ["F", "4g", 0.2325, 0.3688, 0.309], ["F", "4g", 0.2537, 0.4936, 0.6751], ["F", "4g", 0.3405, 0.0562, 0.064], ["F", "4g", 0.3756, 0.1317, 0.8163], ["F", "4g", 0.4699, 0.4102, 0.5611]], "relaxed_in": "r²SCAN", "starting_structure": "a calculated one from the Materials Project"}, "values": {"refractive_index_at_long_wavelengths": 1.49, "electronic_permittivity": 2.23, "refractive_index_at_589_nm": 1.5, "refractive_index_at_589_nm_by_polarisation": {"at 26° from a": 1.5, "along b": 1.5, "at 13° from c": 1.51}, "birefringence_at_long_wavelengths": 0.01, "birefringence_at_589_nm": 0.011, "abbe_number": 100, "onset_of_direct_absorption_at_1_per_μm_eV": 8.85, "onset_above_band_gap_eV": 0.32, "onset_of_direct_absorption_at_10_per_μm_eV": 9.76, "direct_absorption_at_589_nm_per_μm": 0, "efficiency_of_an_ideal_solar_cell_0.5_μm_thick_by_direct_absorption_percent": 0.0}, "ground_state": {"method": "r²SCAN", "program": "dft", "energy_above_hull_meV_per_atom": 0, "magnetic_order": "none"}, "notes_on_the_results": {"notes": ["Every transition is moved up by 1.40 eV, which makes the least direct gap 8.53 eV, as in HSE06. That is also its band gap.", "The transition across r²SCAN's least direct gap, at Γ, is weak: its Kane energy 2|p|²/m is 0.40 eV, as a mean over polarisations. That is summed over the 2 transitions within about 0.03 eV of the lowest. The first transition at that point whose mean Kane energy is 1 eV or more lies 0.42 eV higher.", "Direct absorption that is under 1 per μm, but can still matter in a thick piece, begins at the least direct gap of 8.53 eV.", "Some polarisation reaches 1 per μm at 8.64 eV, and at 8.96 eV all of them do, a spread of 0.32 eV. The first polarisation lies at 38° from a and the last at 29° from c, 86° apart.", "Up to 16 eV, the mean ε₂, smoothed, has peaks of 3.3 at 12.9 eV and 1.5 at 15.4 eV."]}, "run_times": {"this_property": ["HSE06 single point with band energies (40 atoms, 12 k-points, bands at 6 k-points): 49 s on 16 vCPUs (AMD EPYC).", "r²SCAN single point with independent-particle optics, 2 runs (40 atoms, 32 k-points): 27 s (1 k-point for the optics, 129 empty bands) and 10 min (176 empty bands) on 16 vCPUs (AMD EPYC).", "Together these used 3.0 vCPU-hours."]}}